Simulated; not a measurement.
{"formula": "Y3Mg4", "space_group": "I4/mmm", "property": "plasma frequency and Fermi velocity", "method": {"name": "r²SCAN", "program": "The DFT code and BoltzTraP2 26.3.1", "known_error": "In our tests on 28 metals, its plasma frequencies missed the measured ones by 13% in the median and were mostly too high, most of all in the magnets Fe and FeSn, at 1.7 and 2.6 times the measured."}, "notes": ["BoltzTraP2 interpolated the bands from 289 irreducible k-points. The sums over the Fermi surface are at 300 K, without spin–orbit coupling. The plasma frequency is Drude's, unscreened. All electrons are taken to have one mean free path λ, which isn't calculated. Correlations that make electrons heavier are left out.", "These are the figures of the magnetic order that is given, and can change much with that order."], "caution": "The crystal's structure or ground state is in some doubt; see the notes after the results.", "structure": {"cell": {"a": 3.461, "c": 31.791}, "sites": [["Y", "2a", 0, 0, 0], ["Y", "4e", 0, 0, 0.292], ["Mg", "4e", 0, 0, 0.1334], ["Mg", "4e", 0, 0, 0.4272]], "relaxed_in": "r²SCAN", "starting_structure": "a calculated one from the Alexandria database"}, "values": {"plasma_frequency_eV": 3.91, "rms_fermi_velocity_1e5_m_per_s": 4.57, "resistivity_times_mean_free_path_1e-16_ohm_m2": 15.6, "lowest_plasma_frequency_eV": 2.95, "highest_plasma_frequency_eV": 4.31, "resistivity_times_mean_free_path_along_best_axis_1e-16_ohm_m2": 13.2, "resistivity_times_mean_free_path_along_worst_axis_1e-16_ohm_m2": 24.6, "spin_polarisation_of_current_percent": -6}, "ground_state": {"method": "r²SCAN", "program": "dft", "energy_above_hull_meV_per_atom": 59, "magnetic_order": "ferromagnetic", "kind_of_order_is_decided_in_this_method": false}, "notes_on_the_results": {"notes": ["The plasma frequency is 4.31 eV in the ab plane and 2.95 along c, with a root mean square of 3.91.", "The resistivity times λ is 13.2 × 10⁻¹⁶ Ω m² in the ab plane and 24.6 along c, with a harmonic mean of 15.6.", "The mean plasma frequency is 2.69 eV for the majority spin and 2.84 eV for the minority spin, which add in squares. In these sums the two spins have 0.38 and 0.38 states per eV and atom, with root-mean-square velocities of 4.44 and 4.70 × 10⁵ m/s. With one relaxation time, the current's spin polarisation is 6%, in favour of the minority spin.", "The remaining notes are on the crystal's structure and ground state.", "The magnetic order is undecided, since the lowest states are too close to rank with confidence. DFT often gives a metal weak moments that the real one lacks, so this one's may not be real."]}, "run_times": {"this_property": ["r²SCAN single point with band energies, 5 runs (7 atoms, 484 k-points, spin-polarised): from 14 s (bands at 51 k-points) to 24 s (bands at 320 k-points) on 16 vCPUs (AMD EPYC), summing to 97 s.", "BoltzTraP2, band interpolation and Boltzmann transport, 3 runs (7 atoms, 13 bands): from 7 s (132 irreducible k-points) to 10 s (289 irreducible k-points) on 4 vCPUs, summing to 25 s.", "Together these used 28 vCPU-minutes."]}}